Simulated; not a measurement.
{"formula": "NaCuSe2", "space_group": "Pnnm", "property": "electric field gradients and quadrupole couplings", "method": {"name": "r²SCAN", "program": "dft", "known_error": "In our tests on 74 crystals, 83 quadrupole couplings of various elements lay typically 10% from the measured ones, and within 25% four times in five, though small ones can be far off."}, "notes": ["The gradients are for atoms at rest. Vzz is the tensor's principal value of largest size. A coupling is the size of eQVzz/h, for the isotope's tabulated quadrupole moment Q (Stone, IAEA, INDC(NDS)-0833, 2021).", "The remaining notes are on the crystal's structure and ground state.", "r²SCAN puts Cu's and Ag's filled d levels too high, so such a compound's gap is typically 0.6 to 1.1 eV too narrow, and can close."], "caution": "Some of these results are doubtful; see the notes after them.", "values": {"sites": {"Na": {"Vzz_1e21_V_per_m2": 0.55, "asymmetry": 0.81, "isotope": "23Na", "quadrupole_coupling_size_MHz": 1.38, "highest_NQR_line_MHz": 0.76}, "Cu": {"Vzz_1e21_V_per_m2": -3.62, "asymmetry": 0.26, "Vzz_axis": "at 89° to its shortest bond (to Se)", "isotope": "63Cu", "quadrupole_coupling_size_MHz": 19.3, "highest_NQR_line_MHz": 9.75}, "Se": {"Vzz_1e21_V_per_m2": -31.0, "asymmetry": 0.35}}}, "structure": {"cell": {"a": 6.753, "b": 7.559, "c": 3.543}, "sites": [["Na", "2a", 0, 0, 0], ["Cu", "2d", 0, 0.5, 0.5], ["Se", "4g", 0.168, 0.3634, 0]], "relaxed_in": "r²SCAN", "starting_structure": "a calculated one, made by putting other elements into a structure from the Materials Project or the Crystallography Open Database and relaxing it with the learned potential PET-OMat"}, "ground_state": {"method": "r²SCAN", "program": "dft", "energy_above_hull_meV_per_atom": 11, "magnetic_order": "none"}, "notes_on_the_results": {"notes": ["By Löwdin's projections, Cu's d orbitals hold 9.56 electrons, and dxy + dx²−y² − (dxz + dyz)/2 − dz² is −0.35, with z along the axis of Vzz. These counts move charge from anions to cations, so they compare only between sites with like neighbours, and to about 0.03 electron. A positive imbalance makes Vzz more positive, but uneven p orbitals, which aren't counted, often outweigh it.", "Where the asymmetry is near 1, Vzz's sign and axis say little."]}, "run_times": {"this_property": ["r²SCAN single point with electric field gradients (8 atoms, 216 k-points): 35 s on 4 vCPUs (Intel Xeon).", "r²SCAN single point (8 atoms, 216 k-points): 19 s on 4 vCPUs (Intel Xeon).", "Together these used 3.6 vCPU-minutes."]}}